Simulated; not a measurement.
{"formula": "Rb2GdInO4", "space_group": "P-3m1", "property": "magnetocrystalline anisotropy and orbital moments", "method": {"name": "r²SCAN with spin–orbit coupling, in the projected form, by second variation, and then self-consistently", "program": "dft", "known_error": "On insulators of Gd and Eu in our tests, the results that passed our checks missed the measured anisotropy by up to 0.4 meV for each such atom. r²SCAN has no unique form for spins that can tilt. On 60 random magnets with small cells, in the DFT code but with older PAW data and coarser k-meshes, the spin–orbit part in its multicollinear form, which we trust less, differed from the projected form's by a median of 21%, and had the other sign for 6."}, "notes": ["These values belong to the calculated collinear order, which may well not be the real one, and another order would have others.", "A half-filled f shell has next to no orbital moment, so its own anisotropy is small. In our tests on gadolinium and on compounds of it and of europium, the results that passed our checks missed the measured anisotropy by up to 0.4 meV for each such atom in insulators, in r²SCAN, and by up to 1.8 in metals, in PBEsol.", "The anisotropy is for 0 K, and includes the dipolar energy. We haven't tested the orbital moments against measurements.", "The remaining notes are on the crystal's structure and ground state.", "The gap of an oxide of Zn, Cd, In or tetravalent Sn in r²SCAN is often half the real one.", "r²SCAN can choose the wrong magnetic order, or give one to a crystal that really has none."], "values": {"anisotropy_constant_MJ_per_m3": 0.037, "anisotropy_energy_meV_per_magnetic_atom": 0.03, "easy_axis": "a", "hard_axis": "[0.50 1 −0.01]", "direction_is_clear_of_the_known_error": false, "orbital_moments_μB": {"spins along a": {"Gd": 0.016}, "spins along [0.08 0.15 1]": {"Gd": 0.018}}}, "structure": {"cell": {"a": 3.448, "c": 12.891}, "sites": [["Rb", "2d", "1/3", "2/3", 0.2561], ["Gd", "1a", 0, 0, 0], ["In", "1b", 0, 0, 0.5], ["O", "2d", "1/3", "2/3", 0.5841], ["O", "2d", "1/3", "2/3", 0.9071]], "relaxed_in": "r²SCAN", "starting_structure": "a calculated one from the Open Quantum Materials Database"}, "ground_state": {"method": "r²SCAN", "program": "dft", "energy_above_hull_meV_per_atom": 17, "magnetic_order": "antiferromagnetic"}, "notes_on_the_results": {"notes": ["In the calculated order, spins are opposed in 2/3 of the Gd–Gd pairs at 3.45 Å. The real crystal's pattern can be another.", "Spin–orbit coupling is added to the collinear state by second variation, and then self-consistently. In r²SCAN the spin moments within atomic spheres are Gd ±6.85 μB. Without spin–orbit coupling, and on a rough k-mesh, the gap is about 2.5 eV. With the coupling, the narrowest in the self-consistent runs is 2.42 eV.", "The easiest direction comes out as a. Spins along [0.08 0.15 1] cost 0.0304 meV per magnetic atom more, and along [0.50 1 −0.01], the hardest, 0.3491. The barrier between the first two is K = 0.037 MJ/m³. K is less than semilocal functionals can miss by for half-filled f shells, so which direction is easier isn't settled. The order has less symmetry than the crystal, and this is for the domain whose spins are reversed by the shortest step along [110] and kept by that along a.", "In meV per magnetic atom, the energy along [0.08 0.15 1] less that along a is made of −0.049 from spin–orbit coupling in second variation, +0.006 from making it self-consistent and +0.074 from the dipolar fields between the atoms (without a sample's shape). Half the change in each element's spin–orbit energy is Rb +0.000, Gd −0.023, In +0.000, O −0.007. That splits what two elements cause together equally between them, and would add up to the first part if second order were exact. Here the shares add up to −0.030, which is far from it, so they are at best a rough guide to which element causes the anisotropy.", "Orbital moments are means over a site's atoms, projected on orthogonalised (Löwdin) atomic orbitals, in second variation, and positive where parallel to the atom's spin.", "The dipolar part is summed over the spin density of the run without spin–orbit coupling. It leaves out each atom's field on itself, taking an atom to be all the points that lie nearest to it. With touching spheres as the atoms, it would be +0.072 meV per magnetic atom, in place of +0.074.", "In its projected form, r²SCAN sees the spin density only along the direction that is being tested, so a tilt of the spins away from that direction has no exchange field.", "The finest k-mesh has 392 points, with a smearing of 0.05 eV. The directions are compared by their free energies at that smearing. The PAW data and the cutoff, of 594 eV, are the defaults of the DFT code."]}, "run_times": {"this_property": ["r²SCAN single point (16 atoms, 49 k-points, spin-polarised): 6 s on 16 vCPUs (Intel Xeon).", "NumPy and SciPy, dipolar sum over the spin density: 3 s on 16 vCPUs (Intel Xeon).", "r²SCAN single point with force-theorem magnetic anisotropy, continued from the converged state, 2 runs (16 atoms, 49 k-points, spin-polarised): 19 s and 62 s (392-point k-mesh for the non-self-consistent bands) on 16 vCPUs (Intel Xeon).", "r²SCAN+SOC single point, 4 runs (16 atoms, 392 k-points, non-collinear): 2.2 to 2.3 min each on 16 vCPUs (Intel Xeon), summing to 9.0 min.", "Together these used 2.8 vCPU-hours."]}}